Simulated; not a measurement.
{"formula": "Sr2RhSi", "space_group": "R3m", "property": "orbital make-up of the electronic states", "method": {"name": "r²SCAN+rVV10, with Löwdin's projections of the states", "program": "our DFT code", "known_error": "In our tests on 61 crystals, our DFT code and VASP agreed within 0.05 eV on a centre and 1 point on a share nine times in ten, but another choice of orbitals often changes a share by 10 to 60% of itself, and typically moves a centre by 0.1 eV, or by 0.3 for an early metal's d and 0.7 for a metal's p."}, "notes": ["Our DFT code projects the states on free atoms' orbitals, made orthogonal by Löwdin's method, and our own script averages over energy, so counts and shares are approximate.", "A shell's centre is the mean energy of the middle 80% of its filled states, over all its element's atoms, and its marks are the means around their 10% and 90% points. Its count includes its share of the bonds, so a formally empty shell has one too.", "Energies are from the Fermi level, and states are counted down to −12 eV, or −17 for Si 3p. A shell may have gaps between its marks, so its centre is a mean and needn't be a level. Weight in a distant band can pull a mark far out, and the centre too.", "Densities of states are of both spins, and are converged to about 5%, except beside narrow peaks and in dips. Those at the Fermi level are averaged over about 0.1 eV, so beside a steep edge they take in its tail.", "The rest of the states lies in shells that aren't named, such as most elements' outer s, or in no orbital, as between the atoms. Most metals' empty p shells aren't projected on, so their neighbours' counts and shares take in part of that weight.", "The empty d shell of Sr is projected on for the shares, and not for the counts.", "The d shell of Sr is wide enough to take in part of the neighbours' states, so its weight at the Fermi level can be too high."], "values": {"filled_shells": {"Rh 4d": {"electrons_per_atom": 8.7, "centre_eV": -2.63, "lower_mark_eV": -4.0, "upper_mark_eV": -1.2}, "Si 3p": {"electrons_per_atom": 3.2, "centre_eV": -2.8, "lower_mark_eV": -4.2, "upper_mark_eV": -0.3}}, "states_at_the_fermi_level_per_eV_per_atom": 0.8, "mean_states_per_eV_per_atom_in_ranges_from_the_fermi_level": {"−1.5 to 0 eV": 0.59, "−0.3 to 0 eV": 0.85, "0 to 0.3 eV": 0.79, "0 to 1.5 eV": 0.8}, "shares_at_the_fermi_level_percent": {"Sr 4d": 37, "Si 3p": 26, "Rh 4d": 21, "the rest": 16}, "states_at_the_fermi_level_per_eV_per_atom_of_its_element": {"Sr 4d": 0.59, "Rh 4d": 0.67, "Si 3p": 0.85}}, "structure": {"cell": {"a": 4.162, "c": 24.931}, "sites": [["Sr", "3a", 0, 0, 0], ["Sr", "3a", 0, 0, 0.1717], ["Rh", "3a", 0, 0, 0.4191], ["Si", "3a", 0, 0, 0.7525]], "relaxed_in": "r²SCAN+rVV10", "starting_structure": "a calculated one from the Alexandria database"}, "ground_state": {"method": "r²SCAN+rVV10", "program": "our DFT code", "energy_above_hull_meV_per_atom": 54, "magnetic_order": "none"}, "notes_on_the_results": {"notes": ["Within 1.5 eV of the Fermi level the density of states, per eV and atom and averaged over about 0.1 eV, is highest (1.24) at +1.45 eV. Within 1.5 eV of the Fermi level it is lowest (0.32) at the lower end of that range."]}, "run_times": {"this_property": ["Our DFT code, r²SCAN+rVV10 single point with density of states, 2 runs (4 atoms, 10×10×10 k-mesh, 18×18×18 k-mesh for the density of states): 24 to 26 s each on 16 vCPUs (AMD EPYC).", "Of these, the runs added for the analysis of the shells (methods run: r²SCAN+rVV10) used 6.4 vCPU-minutes.", "Of these, the runs added for the analysis of the Fermi level (methods run: r²SCAN+rVV10) used 6.9 vCPU-minutes.", "A calculation may also rest on runs that weren't added for it."]}}